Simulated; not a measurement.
{"formula": "Sr5Ag4Zn", "space_group": "P4/mmm", "property": "plasma frequency and Fermi velocity", "method": {"name": "r²SCAN", "program": "The DFT code and BoltzTraP2 26.3.1", "known_error": "In our tests on 28 metals, its plasma frequencies missed the measured ones by 13% in the median and were mostly too high, most of all in the magnets Fe and FeSn, at 1.7 and 2.6 times the measured."}, "notes": ["BoltzTraP2 interpolated the bands from 1224 irreducible k-points. The sums over the Fermi surface are at 300 K, without spin–orbit coupling. The plasma frequency is Drude's, unscreened. All electrons are taken to have one mean free path λ, which isn't calculated. Correlations that make electrons heavier are left out."], "structure": {"cell": {"a": 3.896, "c": 19.447}, "sites": [["Sr", "1a", 0, 0, 0], ["Sr", "2g", 0, 0, 0.1996], ["Sr", "2g", 0, 0, 0.4011], ["Ag", "2h", 0.5, 0.5, 0.1], ["Ag", "2h", 0.5, 0.5, 0.3], ["Zn", "1d", 0.5, 0.5, 0.5]], "relaxed_in": "r²SCAN", "starting_structure": "a calculated one from the Alexandria database"}, "values": {"plasma_frequency_eV": 4.73, "rms_fermi_velocity_1e5_m_per_s": 5.69, "resistivity_times_mean_free_path_1e-16_ohm_m2": 14.2, "lowest_plasma_frequency_eV": 4.59, "highest_plasma_frequency_eV": 4.79, "resistivity_times_mean_free_path_along_best_axis_1e-16_ohm_m2": 13.0, "resistivity_times_mean_free_path_along_worst_axis_1e-16_ohm_m2": 17.5}, "ground_state": {"method": "r²SCAN", "program": "dft", "energy_above_hull_meV_per_atom": 58, "magnetic_order": "none"}, "notes_on_the_results": {"notes": ["The plasma frequency is 4.79 eV in the ab plane and 4.59 along c, with a root mean square of 4.73. On their own k-mesh, these sums have 0.78 states per eV and atom at the Fermi level.", "The resistivity times λ is 13.0 × 10⁻¹⁶ Ω m² in the ab plane and 17.5 along c, with a harmonic mean of 14.2."]}, "run_times": {"this_property": ["r²SCAN single point with band energies (10 atoms, 144 k-points, bands at 44 k-points): 22 s on 4 vCPUs (AMD EPYC).", "r²SCAN single point with band energies, 9 runs (10 atoms, 144 k-points): from 12 s (bands at 200 k-points) to 25 s (bands at 612 k-points) on 16 vCPUs (AMD EPYC), summing to 2.7 min.", "BoltzTraP2, band interpolation and Boltzmann transport, 5 runs (10 atoms, 9 bands): from 8 s (44 irreducible k-points) to 23 s (1,224 irreducible k-points) on 4 vCPUs (AMD EPYC), summing to 67 s.", "Together these used 49 vCPU-minutes."]}}